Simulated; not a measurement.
{"formula": "LaCeCu2O2S2", "space_group": "P4mm", "property": "orbital make-up of the electronic states", "method": {"name": "r²SCAN, with Löwdin's projections of the states", "program": "our DFT code", "known_error": "In our tests on 61 crystals, our DFT code and VASP agreed within 0.05 eV on a centre and 1 point on a share nine times in ten, but another choice of orbitals often changes a share by 10 to 60% of itself, and typically moves a centre by 0.1 eV, or by 0.3 for an early metal's d and 0.7 for a metal's p."}, "notes": ["Our DFT code projects the states on free atoms' orbitals, made orthogonal by Löwdin's method, and our own script averages over energy, so counts and shares are approximate.", "A shell's centre is the mean energy of the middle 80% of its filled states, over all its element's atoms, and its marks are the means around their 10% and 90% points. Its count includes its share of the bonds, so a formally empty shell has one too.", "What a shell has below the lowest energy that is counted, as in the 2s bands of N, O and F, is left out, so its count can be short.", "Energies are from the valence-band top, and states are counted down to −12 eV. A shell may have gaps between its marks, so its centre is a mean and needn't be a level. Weight in a distant band can pull a mark far out, and the centre too.", "The shares of the highest filled and the lowest empty state are means over any states that are degenerate with them. Those within 0.3 eV can differ, since a flatter band nearby can outweigh that state.", "The rest of the states lies in shells that aren't named, such as most elements' outer s, or in no orbital, as between the atoms. Most metals' empty p shells aren't projected on, so their neighbours' counts and shares take in part of that weight.", "The d shells of La and Ce are wide enough to take in part of the neighbours' states, so their weight in the filled states can be too high.", "The f shell of La is empty in the free atom, so its count is mixed in from other states, and its weight in the filled states depends much on the projection.", "These states are calculated without spin–orbit coupling, which would split Ce 4f.", "The remaining notes are on the crystal's structure and ground state.", "r²SCAN leaves the 4f electron of trivalent Ce at the Fermi level, which can make an insulator a metal. A partly filled 4f shell has several states in r²SCAN, and a calculation can end in one that is up to 0.1 eV per atom above the lowest.", "Beside the open 4f shell of trivalent Ce, Eu or Yb, the gap in r²SCAN usually opens at the 4f levels, and was 4 to 8 times too narrow in our tests on five oxides.", "r²SCAN can choose the wrong magnetic order, or give one to a crystal that really has none."], "caution": "The crystal's structure or ground state is in some doubt; see the notes after the results.", "structure": {"cell": {"a": 3.959, "c": 8.508}, "sites": [["La", "1a", 0, 0, 0], ["Ce", "1b", 0.5, 0.5, 0.2963], ["Cu", "2c", 0.5, 0, 0.6462], ["O", "2c", 0.5, 0, 0.1512], ["S", "1a", 0, 0, 0.4883], ["S", "1b", 0.5, 0.5, 0.8084]], "relaxed_in": "r²SCAN", "starting_structure": "a calculated one from the Open Quantum Materials Database"}, "values": {"filled_shells": {"La 5d": {"electrons_per_atom": 1.3, "centre_eV": -5.22, "lower_mark_eV": -6.4, "upper_mark_eV": -3.0}, "La 4f": {"electrons_per_atom": 0.2, "centre_eV": -4.21, "lower_mark_eV": -5.5, "upper_mark_eV": -2.0}, "Ce 5d": {"electrons_per_atom": 1.3, "centre_eV": -5.22, "lower_mark_eV": -6.4, "upper_mark_eV": -3.0}, "Ce 4f": {"electrons_per_atom": 1.2, "centre_eV": -0.6, "lower_mark_eV": -4.4, "upper_mark_eV": 0.0}, "Cu 3d": {"electrons_per_atom": 9.8, "centre_eV": -3.34, "lower_mark_eV": -5.2, "upper_mark_eV": -2.1}, "O 2p": {"electrons_per_atom": 4.6, "centre_eV": -4.78, "lower_mark_eV": -5.8, "upper_mark_eV": -3.8}, "S 3p": {"electrons_per_atom": 4.9, "centre_eV": -5.09, "lower_mark_eV": -7.0, "upper_mark_eV": -1.9}}, "shares_within_0.3_eV_of_the_valence_band_top_percent": {"Ce 4f": 94, "Ce 5d": 1, "S 3p": 1, "O 2p": 1, "Cu 3d": 1, "the rest": 1}, "shares_within_0.3_eV_of_the_conduction_band_bottom_percent": {"Ce 4f": 70, "Ce 5d": 15, "La 5d": 2, "Cu 3d": 2, "S 3p": 2, "La 4f": 1, "the rest": 8}, "shares_of_the_highest_filled_state_percent": {"Ce 4f": 92, "S 3p": 2, "Ce 5d": 2, "O 2p": 2, "Cu 3d": 1, "the rest": 1}, "shares_of_the_lowest_empty_state_percent": {"Ce 4f": 64, "Ce 5d": 19, "La 5d": 5, "La 4f": 1, "Cu 3d": 1, "the rest": 10}, "other_spins_edge_below_the_valence_band_top_eV": 1.27, "other_spins_edge_above_the_conduction_band_bottom_eV": 0.32, "top_and_bottom_have_opposite_spins": false}, "ground_state": {"method": "r²SCAN", "program": "our DFT code", "energy_above_hull_meV_per_atom": null, "magnetic_order": "ferromagnetic", "kind_of_order_is_decided_in_this_method": false}, "notes_on_the_results": {"notes": ["The remaining notes are on the crystal's structure and ground state.", "The magnetic order is undecided, since the lowest states are too close to rank with confidence.", "The gap depends on the order: in r²SCAN and on the same k-points, another state, with opposed spins and no net moment, has a gap that is 0.17 eV wider.", "An order of the f orbitals shifts atoms by up to 0.02 Å, which is averaged out in the structure that is given.", "The f electrons can settle in several states here, and a plain start needn't reach the lowest. So after a first relaxation and search of the magnetic orders, our DFT code searched for it, on coarse settings and with no symmetry imposed. The r²SCAN structure and order were then found again, starting from that search's orbitals, which may have less symmetry than the structure that is given. A lower state may still exist, as in a larger cell. The crystal isn't compared with competing phases, since their orbitals weren't searched in that way."]}, "run_times": {"this_property": ["Our DFT code, r²SCAN single point with density of states (8 atoms, 256 k-points, 1,372-point k-mesh for the density of states, spin-polarised): 18 min on 4 vCPUs (Intel Xeon)."]}}